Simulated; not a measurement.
{"formula": "ZnV3O8", "space_group": "P2_1/m", "property": "relaxed structure and formation energy", "method": {"name": "r²SCAN+U (U = 1 eV on V)", "program": "dft", "known_error": "On oxides and halides with a U in our tests, it missed measured formation enthalpies by 0.03 eV per atom and volumes by 1% on average. Its competing phases and elements may have used one too. Put on one zero, their energies agreed within 0.13 meV per atom in nine of ten, but about one magnetic run in fifty ended in another state."}, "notes": ["The hull is built from a list of measured and predicted phases of these elements, in the same method. Most of those were relaxed by a learned potential and then loosely by DFT, which in a few left the potential's cell as it was.", "The energies of the metals with a U, and of O₂, F₂ and Cl₂, each have a shift that is fitted to measured formation enthalpies.", "A label such as V1 counts that element's sites, in the structure's order.", "The formation energy is relative to hcp Zn, V's fitted energy and O₂'s fitted energy.", "In our tests on six oxides and oxyhalides of Ti or V with one d electron, the gap in r²SCAN with a U was 0.1 to 0.7 eV too narrow in three, but about 0.8 too wide in the three whose measured gaps are only 0.1 to 0.2 eV.", "r²SCAN+U can choose the wrong magnetic order, or give one to a crystal that really has none.", "A U can give moments to a compound with one d electron that really has none, as it does the metal SrVO₃, and VO₂, whose ions really pair."], "caution": "Some of these results are doubtful; see the notes after them.", "structure": {"cell": {"a": 6.875, "b": 3.551, "c": 12.477, "beta": 94.11}, "sites": [["Zn", "2e", 0.0346, -0.25, 0.3085], ["V", "2e", 0.3117, 0.25, 0.5059], ["V", "2e", 0.6168, 0.25, 0.8746], ["V", "2e", 0.7444, 0.25, 0.1204], ["O", "2e", 0.1393, 0.25, 0.405], ["O", "2e", 0.2072, 0.25, 0.6204], ["O", "2e", 0.3307, 0.25, 0.8511], ["O", "2e", 0.4585, 0.25, 0.0939], ["O", "2e", 0.6061, 0.25, 0.5047], ["O", "2e", 0.7228, 0.25, 0.7616], ["O", "2e", 0.8114, 0.25, 0.9935], ["O", "2e", 0.9381, 0.25, 0.2096]], "relaxed_in": "r²SCAN+U (U = 1 eV on V)", "before_relaxation": {"source": "a calculated one from the Open Quantum Materials Database", "space_group": "P2_1/m", "cell": {"a": 6.493, "b": 3.51, "c": 12.643, "beta": 91.98}, "sites": [["Zn", "2e", 0.0062, 0.25, 0.3073], ["V", "2e", 0.3175, 0.25, 0.541], ["V", "2e", 0.6483, 0.25, 0.8357], ["V", "2e", 0.7013, 0.25, 0.0816], ["O", "2e", 0.1336, 0.25, 0.448], ["O", "2e", 0.1907, 0.25, 0.6575], ["O", "2e", 0.4065, 0.25, 0.9335], ["O", "2e", 0.4611, 0.25, 0.1815], ["O", "2e", 0.5807, 0.25, 0.4506], ["O", "2e", 0.7924, 0.25, 0.7259], ["O", "2e", 0.8195, 0.25, 0.9395], ["O", "2e", 0.9089, 0.25, 0.1624]]}}, "values": {"formation_energy_eV_per_atom": -2.238, "energy_above_hull_meV_per_atom": 37, "band_gap_eV": 0.85, "gap_is_direct": true, "least_direct_gap_eV": 0.85, "density_g_per_cm3": 3.78, "volume_Å3_per_atom": 12.66, "magnetic_order": "ferromagnetic", "kind_of_order_is_decided_in_this_method": false, "net_moment_μB_per_formula_unit": 1.0, "dimensions_of_bonding": 3, "is_polar": false, "nearest_neighbours_Å": {"V–O": 1.63, "Zn–O": 1.94}, "neighbours": {"Zn": "6 O (2 at 1.94 and 4 at 2.24 Å, the nearest two 180° apart) [ZnO₆ octahedron, uneven bonds, angles 75 to 105°]", "V1 and V3": "5 O (2 at 1.64 to 1.68 and 3 at 1.87 to 2.03 Å, the nearest two 109 to 112° apart)", "V2": "5 O (1 at 1.63 and 4 at 1.90 to 1.97 Å) [VO₅ square pyramid]", "O1 and O8": "1 V at 1.67 Å and 2 Zn at 2.24 Å", "O2 and O6": "1 V at 1.63 to 1.64 Å and 1 Zn at 1.94 Å (V–O–Zn 147°)", "O3, O4 and O5": "3 V at 1.87 to 2.03 Å", "O7": "2 V at 1.68 and 1.93 Å (120° apart)"}, "shortest_distances_of_other_pairs_Å": {"V–V": 3.06, "Zn–V": 3.43, "Zn–Zn": 3.55}, "lowest_mixture_of_other_formulas": [{"formula": "Zn2V2O7", "space_group": "C2/c", "share_of_atoms": 0.458, "formation_energy_eV_per_atom": -2.153, "structure_is_from": "the Materials Project"}, {"formula": "V3O7", "space_group": "C2/c", "share_of_atoms": 0.278, "formation_energy_eV_per_atom": -2.347, "structure_is_from": "the Materials Project"}, {"formula": "V6O13", "space_group": "C2/m", "share_of_atoms": 0.264, "formation_energy_eV_per_atom": -2.405, "structure_is_from": "the Materials Project"}], "energy_above_that_mixture_meV_per_atom": 36}, "measured": ["Measured on V3ZnO8 (Iba2): volume 12.44 Å³/atom (diffraction)."], "notes_on_the_results": {"notes": ["DFT reaches this structure both by itself and after a learned potential has taken the relaxation's first steps. No distortion of lower symmetry was looked for, except any that an order of spins or orbitals brings, so the crystal may be unstable against one.", "The crystal's relaxation moved far from the starting structure.", "Through its 6 O, Zn shares edges with 2 Zn, and corners with 6 V. Through its 5 O, V1 shares edges with 2 V, and corners with 3 Zn and 2 V (V–O–V 143°). Through its 5 O, V2 shares edges with 2 V, and corners with 1 Zn and 3 V (V–O–V 120 to 139°). Through its 5 O, V3 shares edges with 2 V, and corners with 2 Zn and 3 V (V–O–V 120 to 140°).", "The crystal lies 37 meV per atom above another structure of this formula, a measured one (COD 1525827) in space group Iba2. That structure has a formation energy of −2.275 eV per atom and 12.3 Å³ per atom, and is listed with 48 atoms in its primitive cell. On its own mesh of k-points, that structure's gap is 1.6 eV in r²SCAN+U (a full calculation may find another magnetic order, and a gap that differs by about 1 eV).", "The magnetic order is undecided, since the lowest states are too close to rank with confidence.", "Occupations of the d shells' natural orbitals, out of 1 for each spin, with U = 1 eV on V: V1, 0.38, 0.35, 0.32, 0.30, 0.25 in both spins; V3, majority 0.38, 0.37 × 2, 0.31, 0.26 and minority 0.36, 0.35, 0.28, 0.27, 0.23; V2, majority 0.92, 0.35, 0.30, 0.29, 0.26 and minority 0.30, 0.25 × 2, 0.24, 0.09.", "The electrons with a U may settle in several states, and this is the lowest that a search found in this cell.", "The band gap is direct, at a point near k = (0, 0.45, 0.44). Both edges of the gap belong to the majority spin. Here k is in the reciprocal axes of the conventional cell."]}, "run_times": {"relaxation_and_ground_state": ["The learned potential PET-OMat, first guess at the structure, which DFT may not use (24 atoms): 16 s on 4 vCPUs (AMD EPYC).", "r²SCAN+U single point, 7 runs (24 atoms): from 16 s (70 k-points, light settings) to 28 s (36 k-points, spin-polarised) on 4 vCPUs (AMD EPYC), summing to 2.4 min.", "r²SCAN+U single point, 28 runs (spin-polarised): from 12 s (24 atoms, 96 k-points, light settings) to 3.3 min (96 atoms, 36 k-points) on 16 vCPUs, summing to 19 min.", "r²SCAN+U search for the lowest filling of the orbitals, 3 runs (24 atoms, 8 k-points, spin-polarised, light settings): 16 to 23 s each on 4 vCPUs (AMD EPYC), summing to 60 s.", "r²SCAN+U relaxation, 7 runs (spin-polarised): from 12 s (24 atoms, 36 k-points, 2 steps) to 2.6 min (96 atoms, 8 k-points, 6 steps) on 16 vCPUs (AMD EPYC), summing to 8.0 min.", "r²SCAN+U single point with band energies, 2 runs (24 atoms, 144 k-points, spin-polarised): 22 s (bands at 17 k-points) and 44 s (bands at 151 k-points) on 16 vCPUs (AMD EPYC).", "Together these used 7.9 vCPU-hours."]}}